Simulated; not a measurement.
{"title": "Hydrogen abstraction by a radical, on α-cristobalite SiO₂(101) with 4.9 single silanols per nm²: first SiH₂I₂ binds at O–H and loses I as HI; and in this step the radical O takes a hydrogen from the grafted group's central atom", "sort": "hydrogen abstraction by a radical", "process": "Steps of this sort occur in a plasma's half-cycle of atomic layer deposition. These molecules and this surface are one of many combinations that were calculated for comparison, and need not be a working process.", "equation": "O–SiH₂I* + O → O–SiHI* + OH", "notation": "A star marks what is bound to the surface. The atoms before a grafted atom count the surface's hydrogens that its ligands have taken, and it may be bonded to more.", "surface": "α-cristobalite SiO₂(101) with 4.9 single silanols per nm², carrying the product of O–H* + SiH₂I₂ → O–SiH₂I* + HI. Its Si atom is bonded to one O of the face's own", "molecules": ["SiH₂I₂, diiodosilane", "O, oxygen atom"], "series": [{"series": "on α-cristobalite SiO₂(101) with 4.9 single silanols per nm²: first SiH₂I₂ binds at O–H and loses I as HI; and in this step the radical R takes a hydrogen from the grafted group's central atom", "what_changes": "the radical R", "here": "O"}], "method": {"slab": "The slab was cut from the bulk crystal, with two sheets of tetrahedra. Its lowest layers are held at the bulk's places, and their cut bonds are capped with H. Its top was annealed with the learned potential PET-MAD-S 1.6, and r²SCAN+rVV10 then chose among several forms. The cell has r²SCAN+rVV10's own lattice constants. For this record DFT relaxed all but the 40 held atoms of the slab's 115 (Si₃₃H₁₇O₆₄I), in a periodic cell of 12.86 by 12.86 Å at 99° (1.63 nm²) that is 25 Å high. Any DFT that went into making the slab beforehand, as for its lattice constants, was done in our DFT code, another plane-wave PAW code.", "dft": "Plane-wave PAW DFT in VASP 6.6.1, with a cutoff of 500 eV, the Γ point alone, Gaussian smearing of 0.01 eV and a dipole correction. Each gas is one molecule in a box, at the same cutoff. The PAW datasets are VASP's H_GW, I, O_GW_new and Si, whose projectors are applied in real space on slabs. Structures were converged on r²SCAN+rVV10's own forces, to 0.03 eV/Å unless a doubt says otherwise, by our optimiser, in which a learned potential only chooses the next point. Each energy is then a single point from a fresh start, with its total moment held at a whole number. Where a closed shell on a slab had orbitals that polarise easily, or a narrow gap, a start with opposed moments was tried too, and a triplet if that won, if the gap was narrow or, in r²SCAN+rVV10, if one atom had filled and empty levels close together. A molecule with a small gap was tried at other total moments. Other methods began from r²SCAN+rVV10's moments, and on a slab kept an open shell's total. The lowest state is given, and that search can miss a lower one. The values in HSE06-D3(BJ), rev-vdW-DF2 and RPBE are such single points on r²SCAN+rVV10's structures, and not those methods' own minima or saddles. RPBE has no dispersion term, so can put a state that dispersion binds, as it does a large adsorbed molecule, far too high. Short launches in RPBE start each run, seed its spins, and print the charges of r²SCAN+rVV10's orbitals, which they then hold still. Their energies and forces, of which VASP can warn, aren't used.", "search": "The radical was set down by rule at the 2 most open sites, and the path was sought in DFT from there, with no wider search. Another path, or another reaction altogether, may exist.", "clusters": "A value “on a cluster” is the slab's in HSE06-D3(BJ), plus the named method's less HSE06-D3(BJ)'s on H3IO2Si, which is cut from each structure around the reacting atoms, with H on its 1 cut bonds. A gas is its own cluster. Those runs are PySCF's, all-electron and scalar-relativistic (X2C), with density fitting and no counterpoise correction. The functionals are in x2c-TZVPPall with added diffuse functions, and the VV10 and rVV10 terms are evaluated on densities that were converged without them. CCSD(T) is on restricted Hartree–Fock orbitals in x2c-TZVPPall, with a frozen core, and without the empty natural orbitals that MP2 and HSE06 hardly fill. MP2 adds those orbitals and the step to x2c-QZVPPall with diffuse functions, without extrapolating. Whatever the cluster leaves out, such as most of a molecule's binding by dispersion, stays the hybrid's. In six other cases, ωB97M-V's values on a cluster lay a mean 0.07 eV (6%) from its values on the whole slab in our DFT code, mostly binding more, and 0.19 eV (25%) for one adsorption.", "zero_point_terms": "They are harmonic, from the vibrations of 6 atoms at and around the reacting bonds, with all the others held. Each is for r²SCAN+rVV10's own states, and needn't suit a method whose value is between others. DFT's are from central differences of 0.03 Å, which soften the turning of an X–H, so that a free H₂'s or HF's reads up to about 200i cm⁻¹. "}, "known_errors": ["This sort of step hasn't been checked against measurements. Where 17 of our saddles' energies from the gas were set against experiments, mostly for small molecules on silicon and metals, r²SCAN+rVV10 was off by 0.38 eV on average (70% of their mean size), and too low in 16. On the same structures the error was 0.30 eV (55%) in rev-vdW-DF2, 0.28 eV (51%) in RPBE. These checks, and any counts of repeated searches, are from calculations in our DFT code, another code. On our DFT code's structures for 81 cases, VASP's barriers and energies differed from that code's by a mean 0.016 eV in r²SCAN+rVV10 (1.4% of their mean size), by 0.009 eV or less in HSE06-D3(BJ) and RPBE (under 1%), and by 0.031 eV in rev-vdW-DF2 (3%). In the 38 quickest of 64 cases that were repeated whole, r²SCAN+rVV10's values differed by a median 0.013 eV (1%). But three of those searches ended with another path or site, and had values up to fourfold, or 1.5 eV, apart.", "In our DFT code, a finer k-mesh moved barriers and reaction energies by under 0.01 eV on average (under 1%), and by 0.17 eV at most.", "Energies are electronic ones, extrapolated to no smearing, with no zero-point, thermal or entropy terms and no spin–orbit coupling. They hold for this slab and coverage, and the slab's size wasn't varied for this case."], "doubts": ["Some of these results are doubtful; see the notes after them."], "reacting_bonds": {"site_and_mechanism": "from a SiH₂ bonded to one I and one O", "bonds_to_form": ["O116–H114"], "bonds_to_break": ["Si112–H114"]}, "outcome": "No barrier was found along this path. DFT followed it downhill to the reacted state. It starts 0.05 eV below the reactants apart, with the gas's nearest atom 2.3 Å from one of the surface's. The path's largest rise is from the path's end to the products apart.", "values": [{"quantity": "barrier from the path's start to its end", "definition": "No saddle was found, in r²SCAN+rVV10. The other methods didn't test that.", "eV": {"r²SCAN+rVV10": 0.0}}, {"quantity": "largest rise", "definition": "Each method's own largest rise from one state to a later one, between the reactants and the products, among the states that it calculated. In r²SCAN+rVV10 it's from the path's end to the products apart.", "eV": {"r²SCAN+rVV10": 0.44, "CCSD(T) on a cluster": null, "HSE06-D3(BJ)": 0.34, "rev-vdW-DF2": 0.6, "RPBE": 0.28, "ωB97M-V on a cluster": null}, "agreement": "The slab's 3 methods with dispersion span 0.26 eV, or 59% of r²SCAN+rVV10's value.", "zero_point_term_to_add_eV": {"r²SCAN+rVV10": -0.08}}, {"quantity": "reaction energy", "definition": "The energy of the products apart less that of the reactants apart. It's negative where the step releases energy. The surface after was relaxed from this path's end, and may not be in its lowest form.", "eV": {"r²SCAN+rVV10": -0.74, "CCSD(T) on a cluster": null, "HSE06-D3(BJ)": -0.67, "rev-vdW-DF2": -0.83, "RPBE": -0.87, "ωB97M-V on a cluster": null}, "agreement": "The slab's 3 methods with dispersion agree on the sign, and span 0.16 eV, or 22% of r²SCAN+rVV10's value. RPBE, without dispersion, has the same sign as r²SCAN+rVV10.", "zero_point_term_to_add_eV": {"r²SCAN+rVV10": -0.03}}, {"quantity": "reaction energy before anything leaves", "definition": "The energy of the path's end less that of the reactants apart.", "eV": {"r²SCAN+rVV10": -1.18, "CCSD(T) on a cluster": null, "HSE06-D3(BJ)": -1.01, "rev-vdW-DF2": -1.44, "RPBE": -1.16, "ωB97M-V on a cluster": null}, "agreement": "The slab's 3 methods with dispersion agree on the sign, and span 0.43 eV, or 36% of r²SCAN+rVV10's value. RPBE, without dispersion, has the same sign as r²SCAN+rVV10.", "zero_point_term_to_add_eV": {"r²SCAN+rVV10": 0.04}}, {"quantity": "desorption energy of what leaves", "definition": "The energy of the products apart less that of the path's end. It includes the surface's relaxation afterwards, and no barrier to it was searched for.", "eV": {"r²SCAN+rVV10": 0.44, "CCSD(T) on a cluster": null, "HSE06-D3(BJ)": 0.34, "rev-vdW-DF2": 0.6, "RPBE": 0.28, "ωB97M-V on a cluster": null}, "agreement": "The slab's 3 methods with dispersion agree on the sign, and span 0.26 eV, or 59% of r²SCAN+rVV10's value. RPBE, without dispersion, has the same sign as r²SCAN+rVV10.", "zero_point_term_to_add_eV": {"r²SCAN+rVV10": -0.08}}], "notes": ["A separate search over sites and conformers found no product of this equation alone that lies more than 0.05 eV below this path's.", "CCSD(T) on a cluster gave no energy for the arriving gas and the path's end. A closed shell or a doublet on the cluster can't stand for the slab's spin.", "ωB97M-V on a cluster gave no energy for the arriving gas and the path's end. A closed shell or a doublet on the cluster can't stand for the slab's spin.", "HSE06-D3(BJ)'s exact exchange is on VASP's coarser grid (PRECFOCK = Fast). "], "states": {"about": "All of these are r²SCAN+rVV10's, unless a key names another method. An atom's number is its place in the cell, and a bonded neighbour is any atom within about 1.3 times the sum of the covalent radii, which at a saddle can be a mere contact. Energies count from the surface before the step, with any arriving gas far away. Stiff vibrations are the harmonic ones above 1300 cm⁻¹, of the atoms around the reacting bonds alone. An atom's moment is that within its Voronoi cell. A slab's gap and edges are those of the whole thin slab at its k-points, surface states and underside included, so they aren't the material's own. Where a molecule has no bound empty level, its LUMO is a state of its box. The dipole is the whole cell's, and is positive where its positive end is on top. Bader's charges are from VASP's smooth valence density, in basins that critic2 found, and in tests lay up to 0.23 e from those of our DFT code (about 6% of Si's, and 10% of H's). ", "in_order": [{"state": "the surface before the step", "is": "a minimum", "lengths_Å": {"Si112–H114": 1.47}, "stiff_vibrations_per_cm": [2262, 2278], "bonded_neighbours_Å": {"Si112": "H113 1.47, H114 1.47, O105 1.61, I115 2.47", "H114": "Si112 1.47"}, "bader_charges_e": {"Si112": 2.68, "H114": -0.62}, "gap_eV": {"r²SCAN+rVV10": 5.65, "HSE06-D3(BJ)": 6.28}, "band_edges_from_the_vacuum_eV": {"r²SCAN+rVV10": {"highest_filled": -7.12, "lowest_empty": -1.46}, "HSE06-D3(BJ)": {"highest_filled": -7.59, "lowest_empty": -1.31}}, "dipole_e_Å": 0.01}, {"state": "the arriving gas", "is": "an atom of O", "bonded_neighbours_Å": {"O116": "none"}, "bader_charges_e": {"O116": 0.0}, "moments_muB": {"molecule": 2.0, "O116": 2.0}}, {"state": "the path's start", "is": "no minimum, but the point from which DFT's free relaxation began, as a rule placed it", "energy_eV": -0.05, "lengths_Å": {"O116–H114": 2.31, "Si112–H114": 1.48}}, {"state": "the path's end", "is": "a minimum", "energy_eV": -1.18, "lengths_Å": {"O116–H114": 0.97, "Si112–H114": 3.87}, "stiff_vibrations_per_cm": [2158, 3707], "bonded_neighbours_Å": {"Si112": "H113 1.49, O105 1.61, I115 2.48", "H114": "O116 0.97", "O116": "H114 0.97"}, "bader_charges_e": {"Si112": 1.98, "H114": 0.64, "O116": -0.72}, "moments_muB": {"cell": 0.0, "O116": 0.84, "Si112": -0.64, "H113": -0.11}, "gap_eV": {"r²SCAN+rVV10": 0.44, "HSE06-D3(BJ)": 1.26}, "dipole_e_Å": 0.12}, {"state": "the surface after the step", "is": "a minimum", "stiff_vibrations_per_cm": [2145], "bonded_neighbours_Å": {"Si112": "H113 1.49, O105 1.61, I115 2.48"}, "bader_charges_e": {"Si112": 1.97}, "moments_muB": {"cell": 1.0, "Si112": 0.68, "H113": 0.12, "I115": 0.11}, "gap_eV": {"r²SCAN+rVV10": 2.32, "HSE06-D3(BJ)": 2.79}, "band_edges_from_the_vacuum_eV": {"r²SCAN+rVV10": {"highest_filled": -5.74, "lowest_empty": -3.42}, "HSE06-D3(BJ)": {"highest_filled": -6.14, "lowest_empty": -3.35}}, "dipole_e_Å": 0.02}, {"state": "the leaving gas", "is": "a molecule of HO", "lengths_Å": {"O116–H114": 0.97}, "stiff_vibrations_per_cm": [3688], "bonded_neighbours_Å": {"H114": "O116 0.97", "O116": "H114 0.97"}, "bader_charges_e": {"H114": 0.61, "O116": -0.61}, "moments_muB": {"molecule": 1.0, "O116": 0.95}, "homo_lumo_gap_eV": {"r²SCAN+rVV10": 2.33, "HSE06-D3(BJ)": 4.09}}]}, "structures": {"about": "Positions in Å of the reacting groups and the atoms that hold them, with the vacuum along +z. The slab is periodic in its plane, so two bonded atoms may be printed a cell apart. The minima and saddles are r²SCAN+rVV10's.", "the path's start": "O105 4.97 11.60 14.21; Si112 4.27 11.04 15.54; H113 3.27 9.99 15.26; H114 5.30 10.59 16.50; I115 3.07 12.89 16.66; O116 6.91 9.72 17.91", "the path's end": "O105 4.94 11.59 14.21; Si112 4.28 11.12 15.61; H113 3.32 10.00 15.40; H114 7.26 8.68 15.94; I115 3.05 12.99 16.65; O116 6.87 7.83 15.67"}, "notes_on_the_results": {"doubts": ["The total spin changes between the path's start and the path's end. The crossing between the spin states wasn't calculated, and may lie higher or slow the step.", "The single point of the path's end has a force of 0.17 eV/Å, where the run that made its structure had 0.02."]}, "run_times": ["search for the lowest product with the learned potential PET-MAD and D3(BJ), 2 runs (116 to 117 atoms): 370 to 468 s each on 16 vCPUs (AMD EPYC, Intel Xeon).", "first guesses at the step's saddles with the learned potential PET-MAD and D3(BJ) (117 atoms): 406 s on 16 vCPUs (AMD EPYC).", "relaxations with a learned potential, and not DFT (115 atoms): 37 s on one shared H100.", "checks of the proposed structures with the learned potential PET-MAD and D3(BJ) (117 atoms): 46 s on 8 vCPUs (AMD EPYC).", "single points of a molecule or a capped cluster in HSE06-D3(BJ), ωB97M-V, r²SCAN+rVV10, in a triple-zeta basis, in PySCF, 3 runs (2 to 6 atoms): 22 to 83 s each on 8 vCPUs (AMD EPYC, Intel Xeon).", "CCSD(T) of a molecule or a capped cluster in a triple-zeta basis, with MP2 in a quadruple-zeta one, in PySCF, 2 runs (2 to 6 atoms): 18 to 33 s each on 8 vCPUs (AMD EPYC).", "CCSD(T) of a molecule or a capped cluster in a triple-zeta basis, with MP2 in a quadruple-zeta one, in PySCF (5 atoms): 59 s on 16 vCPUs (AMD EPYC)."]}